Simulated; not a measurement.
{"formula": "Zr8Bi2S", "space_group": "C2/m", "property": "relaxed structure and formation energy", "method": {"name": "r²SCAN", "program": "our DFT code", "known_error": "On compounds other than oxides and halides in our tests, it missed measured formation enthalpies by 0.06 eV per atom and volumes by 1.6% on average. Its competing phases and elements may have used one too. Put on one zero, their energies agreed within 0.13 meV per atom in nine of ten, but about one magnetic run in fifty ended in another state."}, "notes": ["A learned potential took the relaxation's first steps, and DFT finished it. No distortion of lower symmetry was looked for, except any that an order of spins or orbitals brings, so the crystal may be unstable against one.", "The values with spin–orbit coupling rest on a further run, with no atom moved. All the others leave it out. In our tests on six compounds, our DFT code and VASP differed by 0.01 eV per atom on average in the coupling's effect on the formation energy.", "The hull is built from a list of measured and predicted phases of these elements, in the same method. Most of those were relaxed by a learned potential and then loosely by DFT, which in a few left the potential's cell as it was.", "In our tests the cohesive energies of 22 transition metals missed by 0.4 eV per atom on average, and a compound carries its elements' errors in proportion.", "Without spin–orbit coupling, which lowers free atoms of Tl, Pb, Bi and Po, the cohesive energy is too high.", "The states at the Fermi level are averaged over about 0.1 eV.", "A label such as Zr1 counts that element's sites, in the structure's order.", "Our list of phases has no other structure of this formula, so none was compared."], "values": {"formation_energy_eV_per_atom": -0.553, "energy_above_hull_meV_per_atom": 23, "cohesive_energy_eV_per_atom": 5.37, "band_gap_eV": 0.0, "states_at_fermi_level_per_eV_per_atom": 0.64, "unenhanced_sommerfeld_coefficient_mJ_per_K2_per_mol_of_atoms": 1.5, "density_g_per_cm3": 7.76, "volume_Å3_per_atom": 22.95, "magnetic_order": "none", "formation_energy_with_spin_orbit_eV_per_atom": -0.537, "band_gap_with_spin_orbit_eV": 0.0, "states_at_fermi_level_with_spin_orbit_per_eV_per_atom": 0.64, "dimensions_of_bonding": 3, "is_polar": false, "nearest_neighbours_Å": {"Zr–S": 2.59, "Zr–Zr": 2.85, "Zr–Bi": 3.0}, "neighbours": {"Zr1": "10 Zr at 2.85 to 3.80 Å and 2 Bi at 3.02 Å", "Zr2": "1 S at 2.64 Å, 3 Bi (2 at 3.00 and 1 at 3.12 Å) and 8 Zr at 3.18 to 3.80 Å", "Zr3": "3 Bi (2 at 3.00 and 1 at 3.25 Å) and 10 Zr at 3.04 to 3.80 Å", "Zr4": "2 S at 2.59 Å (94° apart), 10 Zr at 3.15 to 3.80 Å and 1 Bi at 3.18 Å", "Bi": "9 Zr at 3.00 to 3.25 Å", "S": "6 Zr (4 at 2.59 and 2 at 2.64 Å) [SZr₆ octahedron, angles 83 to 97°]"}, "shortest_distances_of_other_pairs_Å": {"Bi–Bi": 3.8}, "lowest_mixture_of_other_formulas": [{"formula": "Zr3Bi", "space_group": "I-4", "share_of_atoms": 0.727, "formation_energy_eV_per_atom": -0.324, "structure_is_from": "the Materials Project"}, {"formula": "Zr2S", "space_group": "Pnnm", "share_of_atoms": 0.273, "formation_energy_eV_per_atom": -1.25, "structure_is_from": "the Materials Project"}], "energy_above_that_mixture_meV_per_atom": 23}, "structure": {"cell": {"a": 16.701, "b": 3.8, "c": 7.982, "beta": 94.52}, "sites": [["Zr", "4i", 0.0856, 0, 0.5106], ["Zr", "4i", 0.1583, 0, 0.0415], ["Zr", "4i", 0.2985, 0, 0.6441], ["Zr", "4i", 0.4849, 0, 0.7791], ["Bi", "4i", 0.3259, 0, 0.2451], ["S", "2a", 0, 0, 0]], "relaxed_in": "r²SCAN", "before_relaxation": {"source": "a calculated one from the Alexandria database", "space_group": "C2/m", "cell": {"a": 16.777, "b": 3.828, "c": 7.951, "beta": 94.7}, "sites": [["Zr", "4i", 0.0858, 0, 0.5109], ["Zr", "4i", 0.1559, 0, 0.0443], ["Zr", "4i", 0.299, 0, 0.6431], ["Zr", "4i", 0.4863, 0, 0.7776], ["Bi", "4i", 0.3246, 0, 0.2427], ["S", "2a", 0, 0, 0]]}}, "notes_on_the_results": {"notes": ["The formation energy is relative to ω-Zr (lower in r²SCAN than its usual form), rhombohedral Bi and orthorhombic S₈.", "The relaxed crystal is itself among the listed phases, one from Alexandria.", "No lower state came from starting with parallel or opposed spins."]}, "run_times": {"relaxation_and_ground_state": ["The learned potential PET-MAD, first guess at the structure, which DFT may not use (11 atoms): 12 s on 4 vCPUs (Intel Xeon).", "Our DFT code, r²SCAN single point, 5 runs (11 atoms): from 16 s (162 k-points, light settings) to 24 s (150 k-points, light settings) on 4 vCPUs, summing to 92 s.", "Our DFT code, r²SCAN single point, 9 runs: from 12 s (11 atoms, 150 k-points, spin-polarised, light settings) to 47 s (22 atoms, 80 k-points, spin-polarised, light settings) on 16 vCPUs (AMD EPYC), summing to 3.3 min.", "Our DFT code, r²SCAN relaxation (11 atoms, 160 k-points, 7 steps): 19 s on 16 vCPUs (AMD EPYC).", "Our DFT code, r²SCAN single point with band energies (11 atoms, 192 k-points, bands at 282 k-points): 18 s on 16 vCPUs (AMD EPYC).", "Our DFT code, r²SCAN single point with density of states (11 atoms, 80 k-points, 640-point k-mesh for the density of states): 14 s on 16 vCPUs (AMD EPYC).", "Our DFT code, r²SCAN+SOC single point with density of states (11 atoms, 80 k-points, 640-point k-mesh for the density of states): 52 s on 16 vCPUs (AMD EPYC).", "Together these used 87 vCPU-minutes."]}}